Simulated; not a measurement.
{"material": "ZrN on CdZnTe₂(001)", "family": "semiconductors under one contact", "design": {"semiconductor": "CdZnTe2", "face": "(001)", "contact": "ZrN"}, "name": "ZrN on CdZnTe₂(001)", "semiconductor": "CdZnTe2", "semiconductor_face": "(001)", "contact": "ZrN", "contact_structure": "rock salt", "contact_space_group": "Fm-3m", "spin": "none, so any magnetic order is left out", "terminating_element": null, "segregated_element": null, "method": "Periodic cells of alternating semiconductor and contact, each with two interfaces and its own orientation of the contact, which takes the strain. The learned potential PET-MAD chose each cell's endings and arrangement. Our DFT code then relaxed all but the semiconductor's middle in r²SCAN (PAW, 480 eV). A barrier joins r²SCAN's Fermi level to the bulk's HSE06 band edges through the electrostatic potential in that middle, with spin–orbit coupling in the valence edge. It and the interface energy are means of the cell's two interfaces. The interface energy is against the bulk semiconductor and the strained contact, whose strain energy is the learned potential's, at the chemical potentials given, which are in the middle of any range that is left free, and against the pure element for any added atoms. That with no reservoir has each cell at the potentials that favour it least, of those that the two crystals allow with the difference between the two mixed elements held as given. A relaxation has settled once its forces are under 0.12 eV/Å and the next step promises under 0.03 eV, or once they are under 0.35 eV/Å and two steps have gained under 0.03 eV.", "check_against_measurements": {"summary": "The calculated electron barriers were compared with 84 published values, for cleanly laid metals and a few silicides on 16 semiconductors, and their difference between two semiconductors under one contact was 0.42 eV off (root mean square), or 0.38 eV without two partly finished cases. Diamond, SiC, GaN and ZnO were then set aside, as their barriers had been 0.6 to 1.2 eV off in separate checks of changing the contact, and on the other eleven it was 0.30 eV off, against 0.58 eV for predicting none, with barriers that were 0.16 eV too low on average, and nearly 0.4 eV on ZnS, ZnTe and CdTe. The difference between two contacts on one III–V crystal was worse than predicting none, and so was that between two nitrides or other such compounds on Si or Ge. On Ge, counting a later comparison, six of the seven contacts that were calculated under 0.35 eV measure 0.49 to 0.60. The ordered alloys, InAs, GaSb, AlSb, AlP, BP, BAs, BeTe, CdSe, the polar faces of CdS, compound contacts on any of these but Si and Ge, hole barriers, interface energies and the effect of changing the face are unchecked.", "properties": {"electron barrier": {"bar": "missed, with an error in a change of 0.42 eV, against a bar of 0.40 and 1.50 for predicting no change, once two partly finished cases are counted", "least_change_taken_as_resolved": "0.45 eV"}}, "failed": {"a barrier's change between two contacts on one III–V crystal": "an error in a change of 0.22 eV, against a bar of 0.40 and 0.17 for predicting no change", "a barrier's change between two nitrides or other such compounds on Si or Ge": "an error in a change of 0.36 eV, against a bar of 0.40 and 0.26 for predicting no change"}}, "notes": ["with one cell, the barrier is that of the arrangement found, and another search could give a different one", "every interface is clean and at 0 K; the search lets the outer 3 to 4 Å of each crystal mix, which for a reactive metal can take up most or all of the contact, as that may be only 11 Å thick", "the search is short and can miss the lowest arrangement, and the barriers have no image lowering or band bending", "the k-mesh is shifted to leave out the zone's centre, so states at a band's very edge aren't sampled; a negative barrier means that the Fermi level lies in the band, and its size is rough", "VASP supplied the band edges' small steps from the k-mesh to the true extrema, and the spin–orbit shift", "the two mixed elements' chemical potentials differ as the energies of formation of CdTe and ZnTe do, or as nearly as the contact allows", "CdZnTe₂ is an ordered crystal, which stands for the alloy with equal parts", "a parent compound's calculated gap is 0.2 to 0.4 eV too narrow, so this crystal's is probably narrower than the real alloy's"], "caution": "Some of these results are doubtful; see the notes after them.", "electron_barrier_eV": 1.04, "hole_barrier_eV": 0.44, "hse06_band_gap_eV": 1.48, "interface_energy_J_per_m2": 0.69, "interface_energy_with_no_reservoir_J_per_m2": 0.91, "values_are": "means over the cells", "cells_without_a_result": 0, "barrier_standard_error_eV": 0.14, "barrier_standard_error_is": "from the 0.14 eV by which such a contact's cells usually scatter", "chemical_potentials_against_the_elements_eV": {"Cd": -0.56, "Zn": -0.56, "Te": -0.56, "Zr": -1.94, "N": -1.94}, "cells": [{"contact_face": "(100)", "contact_strains_percent": [-2.6, -2.6], "area_angstrom2": 39.9, "formula": "Cd8N24Te16Zn6Zr24", "electron_barrier_eV": 1.04, "hole_barrier_eV": 0.44, "interface_energy_J_per_m2": 0.69, "k_mesh": [4, 4, 1], "largest_force_eV_per_angstrom": 0.103, "relaxation_settled": true, "thickest_mixed_layer_angstrom": 0.0, "contact_atoms": 48, "contact_atoms_over_3.6_angstrom_from_the_semiconductors": 44, "structure_from_the_learned_potential": {"lattice_angstrom": [[4.468, 4.468, 0.0], [-4.468, 4.468, 0.0], [2.255, -0.117, 40.05]], "species": ["N", "Zr", "Zr", "N", "Zr", "Zr", "N", "N", "Zr", "Zr", "N", "N", "N", "N", "Zr", "Zr", "Te", "Te", "Cd", "Cd", "Te", "Te", "Zn", "Zn", "Te", "Te", "Cd", "Cd", "Te", "Te", "Zn", "Zn", "Te", "Te", "Cd", "Cd", "Te", "Te", "Zn", "Zn", "Te", "Te", "Cd", "Cd", "Te", "Te", "Zr", "Zr", "N", "N", "N", "N", "Zr", "Zr", "N", "N", "Zr", "Zr", "N", "N", "Zr", "Zr", "N", "N", "N", "N", "Zr", "Zr", "Zr", "Zr", "N", "N", "N", "N", "Zr", "Zr", "Zr", "Zr"], "cartesian_positions_angstrom": [[2.217, 4.571, -17.944], [-0.019, 0.104, -18.032], [-0.019, 4.572, -18.031], [-2.251, 4.571, -17.944], [2.215, 2.337, -18.026], [-2.253, 2.337, -18.026], [-0.018, 6.806, -17.935], [-0.018, 2.338, -17.935], [-0.018, 6.806, -15.737], [-0.018, 2.338, -15.737], [-0.017, 0.107, -15.746], [-0.016, 4.575, -15.746], [-2.251, 2.332, -15.703], [2.217, 2.332, -15.703], [-2.25, 4.568, -15.564], [2.217, 4.568, -15.56], [-2.234, 4.463, -12.737], [2.236, 4.465, -12.736], [-2.231, 6.692, -11.036], [2.237, 6.694, -11.036], [-0.0, 6.704, -9.304], [-0.0, 2.236, -9.304], [0.0, 0.002, -7.842], [0.001, 4.47, -7.842], [2.234, 4.468, -6.376], [-2.234, 4.468, -6.376], [2.234, 2.234, -4.653], [2.234, 6.702, -4.653], [0.0, 6.702, -2.929], [0.0, 2.234, -2.929], [0.0, 0.0, -1.464], [0.0, 4.468, -1.464], [2.234, 4.468, 0.0], [-2.234, 4.468, 0.0], [2.234, 2.234, 1.724], [2.234, 6.702, 1.724], [0.0, 6.702, 3.447], [0.0, 2.234, 3.447], [0.0, 0.0, 4.912], [0.0, 4.468, 4.912], [2.234, 4.468, 6.376], [-2.234, 4.468, 6.376], [2.238, 2.238, 8.106], [2.238, 6.706, 8.106], [0.001, 6.652, 9.801], [0.001, 2.184, 9.801], [-0.002, 6.688, 12.636], [-0.001, 2.22, 12.636], [2.234, 2.219, 12.768], [2.234, 6.687, 12.768], [4.467, 4.451, 12.812], [-0.001, 4.451, 12.812], [-2.236, 4.453, 12.809], [2.232, 4.454, 12.809], [-2.235, 4.453, 15.004], [2.233, 4.453, 15.004], [2.232, 6.687, 15.093], [2.232, 2.219, 15.093], [-0.0, 6.686, 15.014], [-0.0, 2.219, 15.014], [4.466, 4.452, 15.102], [-0.002, 4.452, 15.102], [2.235, 6.687, 17.432], [4.468, 4.453, 17.426], [0.001, 4.453, 17.426], [2.235, 2.219, 17.432], [0.0, 2.219, 17.396], [-2.234, 4.453, 17.369], [2.234, 4.453, 17.369], [-0.0, 6.687, 17.396], [2.236, 4.454, 19.684], [0.002, 6.688, 19.696], [0.002, 2.22, 19.696], [-2.232, 4.454, 19.684], [4.469, 4.454, 19.722], [2.235, 6.688, 19.751], [2.235, 2.221, 19.75], [0.002, 4.454, 19.723]]}, "structure_relaxed_in_r2scan": {"lattice_angstrom": [[4.468, 4.468, 0.0], [-4.468, 4.468, 0.0], [2.251, -0.107, 39.998]], "species": ["N", "Zr", "Zr", "N", "Zr", "Zr", "N", "N", "Zr", "Zr", "N", "N", "N", "N", "Zr", "Zr", "Te", "Te", "Cd", "Cd", "Te", "Te", "Zn", "Zn", "Te", "Te", "Cd", "Cd", "Te", "Te", "Zn", "Zn", "Te", "Te", "Cd", "Cd", "Te", "Te", "Zn", "Zn", "Te", "Te", "Cd", "Cd", "Te", "Te", "Zr", "Zr", "N", "N", "N", "N", "Zr", "Zr", "N", "N", "Zr", "Zr", "N", "N", "Zr", "Zr", "N", "N", "N", "N", "Zr", "Zr", "Zr", "Zr", "N", "N", "N", "N", "Zr", "Zr", "Zr", "Zr"], "cartesian_positions_angstrom": [[2.216, 4.559, -17.927], [-0.018, 0.09, -18.009], [-0.018, 4.558, -18.009], [-2.252, 4.559, -17.927], [2.216, 2.324, -18.045], [-2.251, 2.324, -18.045], [-0.018, 6.792, -17.926], [-0.018, 2.324, -17.926], [-0.018, 6.793, -15.758], [-0.018, 2.326, -15.758], [-0.017, 0.094, -15.762], [-0.017, 4.562, -15.762], [-2.252, 2.32, -15.731], [2.216, 2.32, -15.731], [-2.251, 4.557, -15.565], [2.216, 4.557, -15.565], [-2.248, 4.482, -12.723], [2.22, 4.482, -12.723], [-2.235, 6.712, -11.021], [2.233, 6.712, -11.022], [-0.002, 6.711, -9.293], [-0.002, 2.243, -9.293], [-0.0, 0.008, -7.835], [-0.0, 4.475, -7.835], [2.234, 4.468, -6.376], [-2.234, 4.468, -6.376], [2.234, 2.234, -4.653], [2.234, 6.702, -4.653], [0.0, 6.702, -2.929], [0.0, 2.234, -2.929], [0.0, 0.0, -1.464], [0.0, 4.468, -1.464], [2.234, 4.468, 0.0], [-2.234, 4.468, 0.0], [2.234, 2.234, 1.724], [2.234, 6.702, 1.724], [0.0, 6.702, 3.447], [0.0, 2.234, 3.447], [0.0, 0.0, 4.912], [0.0, 4.468, 4.912], [2.234, 4.468, 6.376], [-2.234, 4.468, 6.376], [2.234, 2.235, 8.104], [2.234, 6.703, 8.104], [0.0, 6.688, 9.807], [0.0, 2.22, 9.807], [-0.0, 6.687, 12.647], [-0.0, 2.219, 12.647], [2.234, 2.218, 12.812], [2.234, 6.686, 12.812], [4.468, 4.453, 12.858], [0.0, 4.453, 12.858], [-2.234, 4.453, 12.841], [2.234, 4.453, 12.841], [-2.234, 4.453, 15.002], [2.234, 4.453, 15.002], [2.234, 6.687, 15.099], [2.234, 2.219, 15.099], [-0.0, 6.686, 15.012], [-0.0, 2.219, 15.012], [4.468, 4.453, 15.13], [-0.0, 4.453, 15.13], [2.234, 6.685, 17.417], [4.468, 4.454, 17.416], [-0.0, 4.454, 17.416], [2.234, 2.218, 17.417], [-0.0, 2.219, 17.431], [-2.234, 4.452, 17.338], [2.234, 4.452, 17.338], [-0.0, 6.687, 17.431], [2.234, 4.452, 19.667], [-0.0, 6.684, 19.671], [-0.0, 2.216, 19.671], [-2.234, 4.452, 19.667], [4.468, 4.451, 19.652], [2.234, 6.686, 19.739], [2.234, 2.218, 19.739], [-0.0, 4.451, 19.652]]}}], "notes_on_the_results": {"notes": ["in cell 1 the two interfaces together are rich in the semiconductor's anions, as the search could choose among a face's endings and add atoms; a real contact with fewer to draw on could have another barrier", "the search could add or remove atoms at the chemical potentials given, as if from a reservoir, and the interface energy includes what that gained; had the two crystals been their only source, with pure elements left over or the alloy's proportions shifted, the same cells would give 0.91 J/m², or less if those elements reacted in turn", "along (001) this ordered alloy is a stack of pure planes, and the search tried only three of each face's four endings, so which parent compound's layer meets the contact, and a surplus of up to a plane, may come from that limit or from only a slight preference"]}, "run_times": ["structure search with the learned potential PET-MAD, 2 runs (78 to 108 atoms): 431 to 589 s each on 16 vCPUs (AMD EPYC).", "r²SCAN relaxation in our DFT code (78 atoms): 75 s on 16 vCPUs (AMD EPYC).", "r²SCAN single point in our DFT code (78 atoms): 179 s on 16 vCPUs (AMD EPYC)."]}